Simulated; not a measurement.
{"formula": "TlIrO3", "space_group": "R-3", "property": "magnetic ground state among collinear orders", "method": {"name": "r²SCAN+rVV10", "program": "The DFT code, and the DFT code for spin–orbit coupling, in r²SCAN's locally collinear form", "known_error": "On oxides and halides that come out as metals without a U in our tests, it told rightly whether a magnet has a net moment or is an antiferromagnet in 25 of 44, and gave moments to 32 of 38 that have no magnetic order. Its competing phases and elements may have used any of our builds. Put on one zero, their energies agreed within 0.13 meV per atom in nine of ten, but about one magnetic run in fifty ended in another state."}, "notes": ["The moments are spins alone, and a site's is that within a sphere whose radius is about 0.4 of its atom's shortest bond.", "The values with spin–orbit coupling rest on a further run, with no atom moved and the spins started along c. All the others leave it out.", "The ground state's two gaps alone don't show whether spin–orbit coupling has inverted the bands.", "Without a U, r²SCAN+rVV10 can turn an insulating oxide or halide with moments into a metal.", "r²SCAN+rVV10 can give a metal moments that are too large, or that the real one lacks, and can choose the wrong order."], "caution": "Some of these results are doubtful; see the notes after them.", "values": {"magnetic_order": "antiferromagnetic", "kind_of_order_is_decided_in_this_method": false, "net_moment_μB_per_formula_unit": 0.0, "site_moments_μB": {"Ir": [0.25, -0.25]}, "with_spin_orbit": {"sizes_of_spin_moments_μB": {"Ir": 0.0}}, "without_it_on_the_same_k_points": {"sizes_of_spin_moments_μB": {"Ir": 0.24}}}, "structure": {"cell": {"a": 5.354, "c": 18.664}, "sites": [["Tl", "6c", 0, 0, 0.1268], ["Ir", "6c", 0, 0, 0.3337], ["O", "18f", 0.0004, 0.3964, 0.9426]], "relaxed_in": "r²SCAN+rVV10", "starting_structure": "a calculated one, made by putting other elements into a structure from the Materials Project or the Crystallography Open Database and relaxing it with the learned potential PET-OMat"}, "ground_state": {"method": "r²SCAN+rVV10", "program": "The DFT code, and the DFT code for spin–orbit coupling, in r²SCAN's locally collinear form", "energy_above_hull_meV_per_atom": 127}, "notes_on_the_results": {"notes": ["The magnetic order is undecided, since the lowest states are too close to rank with confidence. The values are for one of them. Spins are opposed in all of the Ir–Ir pairs at 3.09 Å. The spins form alternating (101) layers, 1.5 to 3.0 Å apart.", "This is the lowest state found from 14 collinear starts. With the two compared states relaxed and with the full k-points, this state lies 2.7 meV per Ir below the state without moments.", "The moments vanish in a run with spin–orbit coupling, so the magnetic order that is given may exist only without it.", "The run with the coupling has a gap of 0.16 eV, and the ground state has none without it, where one under 0.05 eV counts as none. The run with the coupling was started afresh, and also from larger moments. The starts ended within 0.1 meV per atom of each other, and the first is given.", "With spin–orbit coupling, Ir's spin density can point many ways within each atom, and r²SCAN has no unique form for that. The run with it takes the locally collinear form, which follows the spin's direction at each point. The gap and Ir's spin can depend strongly on that choice, and on the code. The projected form, which is the DFT code's default and takes only the spin along one axis, tends to give narrower gaps, and the multicollinear form wider ones. None is known to be the most accurate.", "The integral of the spin density's size, whatever its direction, is 0.00 μB per formula unit with the coupling and 0.41 without it."]}}